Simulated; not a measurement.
{"formula": "La2CuSn3", "space_group": "Fmmm", "property": "Mössbauer parameters", "of": {"nucleus": "119Sn"}, "method": {"name": "r²SCAN", "program": "dft", "known_error": "In our tests its isomer shifts missed 27 measured ones by 0.12 mm/s on average, and its splittings were typically a quarter off, and too large for tin(II)."}, "notes": ["The parameters are for atoms at rest. Velocities are for the γ ray of 23.87 keV. The splitting has the sign of eQVzz, for the excited level's tabulated quadrupole moment Q of −132 mb (Stone, IAEA, INDC(NDS)-0833, 2021). A site's number counts its element's sites in the structure's order.", "The isomer shift is against CaSnO₃ or SnO₂, from the density at the nucleus by a straight line that is fitted to the measured shifts of 27 sites. How well it ranks similar crystals hasn't been tested.", "Spin–orbit coupling is left out, which can move the gradients at and beside Sn. In our tests it moved some heavy elements' by next to nothing, and Bi's in Bi₂Se₃ by over half.", "Where the asymmetry is near 1, the signs and Vzz's axis say little."], "structure": {"cell": {"a": 9.219, "b": 8.954, "c": 15.942}, "sites": [["La", "8f", 0.25, 0.25, 0.25], ["La", "8h", 0, 0.2398, 0], ["Cu", "8i", 0, 0, 0.3306], ["Sn", "8i", 0, 0, 0.1736], ["Sn", "16n", 0.2295, 0, 0.4121]], "relaxed_in": "r²SCAN", "starting_structure": "a guess, made by putting other elements into a known structure and scaling its cell"}, "values": {"sites": {"Sn1": {"isomer_shift_mm_per_s": 1.8, "quadrupole_splitting_mm_per_s": -1.48, "Vzz_1e21_V_per_m2": 16.2, "asymmetry": 0.8, "Vzz_axis": "along a"}, "Sn2": {"isomer_shift_mm_per_s": 1.81, "quadrupole_splitting_mm_per_s": -1.23, "Vzz_1e21_V_per_m2": 13.4, "asymmetry": 0.82, "Vzz_axis": "at 88° to its shortest bond (to Cu)"}}, "mean_isomer_shift_mm_per_s": 1.8}, "ground_state": {"method": "r²SCAN", "program": "dft", "energy_above_hull_meV_per_atom": 27, "magnetic_order": "none"}, "notes_on_the_results": {"notes": ["By Löwdin's projections, Sn1's valence shell holds 1.34 s and 3.04 p electrons, of which the p orbital along the axis of Vzz holds 0.83 electrons, and the two across it 1.11 each on average; Sn2's valence shell holds 1.34 s and 3.00 p electrons, of which the p orbital along the axis of Vzz holds 0.84 electrons, and the two across it 1.08 each on average. These counts move charge from anions to cations, so they compare only between sites with like neighbours, and to about 0.03 electron. In our tests such counts followed large changes of a gradient, but not always those of about 10%. In a few test crystals an s electron was worth about +3.6 mm/s of shift, and a p electron −0.4."]}, "run_times": {"this_property": ["r²SCAN single point with electric field gradients, 2 runs (12 atoms): 15 s (288 k-points) and 24 s (576 k-points) on 16 vCPUs (AMD EPYC).", "r²SCAN single point (12 atoms, 288 k-points): 20 s on 16 vCPUs (AMD EPYC).", "Together these used 16 vCPU-minutes."]}}